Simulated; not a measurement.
{"formula": "Ba2Pt2InSn3", "space_group": "Cm", "property": "electric field gradients and quadrupole couplings", "method": {"name": "r²SCAN", "program": "dft", "known_error": "These runs use's own PAW data, which differ from the ground state's."}, "notes": ["The gradients are for atoms at rest. Vzz is the tensor's principal value of largest size. A coupling is the size of eQVzz/h, for the isotope's tabulated quadrupole moment Q (Stone, IAEA, INDC(NDS)-0833, 2021). A site's number counts its element's sites in the structure's order.", "Spin–orbit coupling is left out, which can move the gradients at and beside Pt, In and Sn. In our tests it moved some heavy elements' by next to nothing, and Bi's in Bi₂Se₃ by over half."], "caution": "Some of these results are doubtful; see the notes after them.", "values": {"sites": {"Ba1": {"Vzz_1e21_V_per_m2": 9.93, "asymmetry": 0.95, "isotope": "137Ba", "quadrupole_coupling_size_MHz": 56.7, "highest_NQR_line_MHz": 32.3}, "Ba2": {"Vzz_1e21_V_per_m2": -10.8, "asymmetry": 0.87, "isotope": "137Ba", "quadrupole_coupling_size_MHz": 61.4, "highest_NQR_line_MHz": 34.3}, "Pt1": {"Vzz_1e21_V_per_m2": -9.38, "asymmetry": 0.87, "Vzz_axis": "along b"}, "Pt2": {"Vzz_1e21_V_per_m2": 9.56, "asymmetry": 0.79, "Vzz_axis": "at 46° to its shortest bond (to Sn)"}, "In": {"Vzz_1e21_V_per_m2": 8.26, "asymmetry": 0.02, "isotope": "115In", "quadrupole_coupling_size_MHz": 154, "highest_NQR_line_MHz": 25.7}, "Sn1": {"Vzz_1e21_V_per_m2": 8.9, "asymmetry": 0.26}, "Sn2": {"Vzz_1e21_V_per_m2": 7.45, "asymmetry": 0.44}, "Sn3": {"Vzz_1e21_V_per_m2": 6.95, "asymmetry": 0.71}}}, "structure": {"cell": {"a": 12.71, "b": 4.45, "c": 7.767, "beta": 90.18}, "sites": [["Ba", "2a", 0, 0, 0], ["Ba", "2a", 0.1062, 0, 0.5039], ["Pt", "2a", 0.2708, 0, 1.0012], ["Pt", "2a", 0.8335, 0, 0.5089], ["In", "2a", 0.3896, 0, 0.3063], ["Sn", "2a", 0.3882, 0, 0.699], ["Sn", "2a", 0.7172, 0, 0.8083], ["Sn", "2a", 0.7207, 0, 0.2027]], "relaxed_in": "r²SCAN", "starting_structure": "a calculated one from the Open Quantum Materials Database"}, "ground_state": {"method": "r²SCAN", "program": "dft", "energy_above_hull_meV_per_atom": 9, "magnetic_order": "none"}, "notes_on_the_results": {"notes": ["By Löwdin's projections in the DFT code, Pt1's d orbitals hold 9.08 electrons, and dxy + dx²−y² − (dxz + dyz)/2 − dz² is +0.04, with z along the axis of Vzz; Pt2's d orbitals hold 9.09 electrons, and dxy + dx²−y² − (dxz + dyz)/2 − dz² is −0.09, with z along the axis of Vzz. These counts move charge from anions to cations, so they compare only between sites with like neighbours, and to about 0.03 electron. A positive imbalance makes Vzz more positive, but uneven p orbitals, which aren't counted, often outweigh it.", "The gradient at Pt1 and Pt2 is what is left of large parts that cancel.", "At Ba1, Ba2, In, Sn1, Sn2 and Sn3, a coarser mesh of k-points may change the gradient by up to a quarter, or by 0.04 × 10²¹ V/m² where it is small.", "We haven't compared a gradient at Pt1 and Pt2 with measurement, so the known error doesn't cover it.", "Where the asymmetry is near 1, Vzz's sign and axis say little."]}, "run_times": {"this_property": ["r²SCAN single point with electric field gradients (8 atoms, 1,920 k-points): 1.9 min on 16 vCPUs (Intel Xeon).", "r²SCAN single point with electric field gradients on a coarser k-mesh as a check (8 atoms, 864 k-points): 1.8 min on 4 vCPUs (Intel Xeon).", "r²SCAN single point (8 atoms, 384 k-points): 24 s on 16 vCPUs (AMD EPYC).", "Together these used 44 vCPU-minutes."]}}